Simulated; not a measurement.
{"formula": "MoMnP", "space_group": "P2_1/m", "property": "relaxed structure and formation energy", "method": {"name": "r²SCAN", "program": "dft", "known_error": "On magnetic metals in our tests, it missed measured formation enthalpies by 0.08 eV per atom and volumes by 2% on average. Its competing phases and elements may have used any of our builds. Put on one zero, their energies agreed within 0.13 meV per atom in nine of ten, but about one magnetic run in fifty ended in another state."}, "notes": ["A learned potential took the relaxation's first steps, and DFT finished it. No distortion of lower symmetry was looked for, except any that an order of spins or orbitals brings, so the crystal may be unstable against one.", "The hull is built from a list of measured and predicted phases of these elements, in the same method. Most of those were relaxed by a learned potential and then loosely by DFT, which in a few left the potential's cell as it was.", "In our tests the cohesive energies of 22 transition metals missed by 0.4 eV per atom on average, and a compound carries its elements' errors in proportion.", "The states at the Fermi level are averaged over about 0.1 eV.", "A label such as Mo1 counts that element's sites, in the structure's order.", "The formation energy is relative to bcc Mo, antiferromagnetic δ-Mn (lower in r²SCAN than its usual form) and black P (measured enthalpies usually start from red P or else from white P, which lies higher).", "r²SCAN can give a metal moments that are too large, or that the real one lacks, and can choose the wrong order."], "caution": "Some of these results are doubtful; see the notes after them.", "values": {"formation_energy_eV_per_atom": -0.489, "energy_above_hull_meV_per_atom": 24, "cohesive_energy_eV_per_atom": 4.57, "band_gap_eV": 0.0, "states_at_fermi_level_per_eV_per_atom": 0.57, "unenhanced_sommerfeld_coefficient_mJ_per_K2_per_mol_of_atoms": 1.35, "density_g_per_cm3": 7.91, "volume_Å3_per_atom": 12.73, "magnetic_order": "antiferromagnetic", "kind_of_order_is_decided_in_this_method": false, "net_moment_μB_per_formula_unit": 0.0, "dimensions_of_bonding": 3, "is_polar": false, "nearest_neighbours_Å": {"Mn–P": 2.29, "Mo–P": 2.44}, "neighbours": {"Mo1": "5 P (1 at 2.46, 2 at 2.54 and 2 at 2.63 Å), 7 Mn at 2.72 to 2.85 Å and 3 Mo (1 at 3.08, 1 at 3.12 and 1 at 3.31 Å)", "Mo2": "5 P (1 at 2.49, 2 at 2.55 and 2 at 2.59 Å), 5 Mn (2 at 2.78, 2 at 2.82 and 1 at 2.95 Å) and 5 Mo at 3.11 to 3.31 Å", "Mo3": "5 P (1 at 2.44, 2 at 2.57 and 2 at 2.58 Å), 6 Mn at 2.76 to 3.02 Å and 4 Mo (1 at 3.08, 2 at 3.12 and 1 at 3.14 Å)", "Mn1": "4 P (1 at 2.29, 1 at 2.33 and 2 at 2.34 Å), 3 Mn at 2.55 Å and 5 Mo (2 at 2.72, 1 at 2.79 and 2 at 2.80 Å) [MnP₄ tetrahedron, angles 97 to 117°]", "Mn2": "4 P (2 at 2.31, 1 at 2.33 and 1 at 2.37 Å), 2 Mn at 2.57 Å and 6 Mo at 2.75 to 2.95 Å [MnP₄ tetrahedron, angles 96 to 116°]", "Mn3": "4 P (2 at 2.32 and 2 at 2.35 Å), 1 Mn at 2.55 Å and 7 Mo at 2.76 to 3.02 Å [MnP₄ tetrahedron, angles 96 to 116°]", "P1": "5 Mn (1 at 2.29, 2 at 2.34 and 2 at 2.35 Å) and 4 Mo (1 at 2.44, 1 at 2.46 and 2 at 2.58 Å)", "P2": "3 Mn (1 at 2.32 and 2 at 2.33 Å) and 6 Mo (2 at 2.54, 2 at 2.55 and 2 at 2.57 Å) [PMn₃Mo₆ tricapped trigonal prism]", "P3": "4 Mn (2 at 2.31, 1 at 2.32 and 1 at 2.37 Å) and 5 Mo (1 at 2.49, 2 at 2.59 and 2 at 2.63 Å)"}, "lowest_mixture_of_other_formulas": [{"formula": "Mn2P", "space_group": "Pnma", "share_of_atoms": 0.5, "formation_energy_eV_per_atom": -0.553, "structure_is_by_analogy": true}, {"formula": "Mo3P", "space_group": "I-42m", "share_of_atoms": 0.333, "formation_energy_eV_per_atom": -0.357, "structure_is_from": "the Materials Project"}, {"formula": "MoP", "space_group": "P-6m2", "share_of_atoms": 0.167, "formation_energy_eV_per_atom": -0.709, "structure_is_from": "the Materials Project"}], "energy_above_that_mixture_meV_per_atom": 24}, "structure": {"cell": {"a": 6.066, "b": 3.619, "c": 10.435, "beta": 90.24}, "sites": [["Mo", "2e", 0.0306, 0.25, 0.2205], ["Mo", "2e", 0.5457, 0.25, 0.1183], ["Mo", "2e", 0.6477, 0.25, 0.4137], ["Mn", "2e", -0.0006, 0.25, 0.5863], ["Mn", "2e", 0.1364, 0.25, 0.964], ["Mn", "2e", 0.6312, 0.25, 0.7027], ["P", "2e", 0.2458, 0.25, 0.421], ["P", "2e", 0.2587, 0.25, 0.7523], ["P", "2e", 0.7549, 0.25, 0.9133]], "relaxed_in": "r²SCAN", "before_relaxation": {"source": "a calculated one from the Alexandria database", "space_group": "P2_1/m", "cell": {"a": 5.958, "b": 3.718, "c": 10.152, "beta": 90.27}, "sites": [["Mo", "2e", 0.02, 0.25, 0.2113], ["Mo", "2e", 0.5267, 0.25, 0.1205], ["Mo", "2e", 0.6517, 0.25, 0.4176], ["Mn", "2e", 0.0046, 0.25, 0.5843], ["Mn", "2e", 0.1437, 0.25, 0.9619], ["Mn", "2e", 0.6396, 0.25, 0.7047], ["P", "2e", 0.2436, 0.25, 0.4109], ["P", "2e", 0.2686, 0.25, 0.7503], ["P", "2e", 0.7683, 0.25, 0.919]]}}, "notes_on_the_results": {"notes": ["Through its 5 P, Mo1 shares edges with 5 Mo and 7 Mn, and corners with 11 Mo (Mo–P–Mo 120 to 140°) and 5 Mn. Through its 5 P, Mo2 shares edges with 7 Mo and 5 Mn, and corners with 8 Mo (Mo–P–Mo 135 to 140°) and 8 Mn. Through its 5 P, Mo3 shares edges with 6 Mo and 6 Mn, and corners with 7 Mo (Mo–P–Mo 120 to 139°) and 9 Mn. Through its 4 P, Mn1 shares edges with 5 Mo and 3 Mn, and corners with 8 Mo and 8 Mn (Mn–P–Mn 101 to 141°). Through its 4 P, Mn2 shares edges with 6 Mo and 2 Mn, and corners with 9 Mo and 7 Mn (Mn–P–Mn 103 to 128°). Through its 4 P, Mn3 shares edges with 7 Mo and 1 Mn, and corners with 5 Mo and 11 Mn (Mn–P–Mn 101 to 141°).", "Another structure of this formula, one built by analogy with a form of MoFeP, in space group Pnma, lies 15 meV per atom below the crystal. That structure has a formation energy of −0.504 eV per atom and 12.7 Å³ per atom, and is listed with 12 atoms in its primitive cell. On its own mesh of k-points, that structure's gap is zero in r²SCAN (a full calculation may find another magnetic order, and a gap that differs by about 1 eV).", "The Mn₂P in the mixture lies 18 meV per atom below a measured form, which is in space group P-62m (COD 1539073).", "The magnetic order is undecided, since the lowest states are too close to rank with confidence."]}, "run_times": {"relaxation_and_ground_state": ["The learned potential PET-OMat, first guess at the structure, which DFT may not use (18 atoms): 11 s on 4 vCPUs (Intel Xeon).", "r²SCAN single point, 2 runs (18 atoms, 48 k-points, spin-polarised): 39 to 40 s each on 4 vCPUs (Intel Xeon).", "r²SCAN single point, 69 runs: from 13 s (18 atoms, 192 k-points, light settings) to 3.4 min (18 atoms, 192 k-points, spin-polarised, light settings) on 16 vCPUs, summing to 62 min.", "r²SCAN relaxation, 11 runs (spin-polarised): from 39 s (18 atoms, 180 k-points, 5 steps) to 3.6 min (18 atoms, 160 k-points, 9 steps) on 16 vCPUs (Intel Xeon), summing to 18 min.", "r²SCAN single point with band energies (36 atoms, 216 k-points, bands at 152 k-points, spin-polarised): 2.4 min on 16 vCPUs (Intel Xeon).", "Together these used 22 vCPU-hours."]}}